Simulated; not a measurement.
{"formula": "TlAgNpSe3", "space_group": "Cmcm", "property": "Bader charges", "method": {"name": "r²SCAN+rVV10, with Bader's analysis of the density", "program": "our DFT code", "known_error": "In our tests on over 100 crystals, our DFT code's and VASP's mean charges of an element differed by 0.01 e in the median, and by about 0.3 e at most, in perchlorates, where our DFT code's match a calculation with all the electrons."}, "notes": ["A Bader charge is not an oxidation state: in a salt it's usually smaller, and in an alloy it also counts how the atoms share the space.", "Our own script averages the atoms' charges, and gives any maximum of the density on a bond between two like atoms of a non-metal or metalloid to those atoms.", "The values leave out spin–orbit coupling.", "The remaining notes are on the crystal's structure and ground state.", "A partly filled 5f shell has several states in r²SCAN, and a calculation can end in one that is up to 0.1 eV per atom above the lowest, with another gap and another ranking of the magnetic orders.", "The ground state's moments on neptunium are the spins alone, without the orbital moments that spin–orbit coupling brings. The real moments on neptunium, and their order, may be quite different, or they may vanish.", "r²SCAN puts the filled 5f levels of neptunium too high and the empty ones too low, so the real gap may be much wider than r²SCAN's.", "r²SCAN+rVV10 can choose the wrong magnetic order, or give one to a crystal that really has none."], "structure": {"cell": {"a": 4.193, "b": 14.029, "c": 10.833}, "sites": [["Tl", "4c", 0, 0.2548, 0.25], ["Ag", "4c", 0, 0.5495, 0.25], ["Np", "4a", 0, 0, 0], ["Se", "4c", 0, 0.9323, 0.25], ["Se", "8f", 0, 0.3652, 0.5384]], "relaxed_in": "r²SCAN+rVV10", "starting_structure": "a calculated one from the Open Quantum Materials Database"}, "values": {"mean_charges_e": {"Tl": 0.61, "Ag": 0.18, "Np": 1.87, "Se": -0.89}, "mean_basin_volumes_Å3": {"Tl": 29.4, "Ag": 19.7, "Np": 20.1, "Se": 30.0}}, "ground_state": {"method": "r²SCAN+rVV10", "program": "our DFT code", "energy_above_hull_meV_per_atom": 0, "magnetic_order": "antiferromagnetic"}, "run_times": {"this_property": ["Our DFT code, r²SCAN+rVV10 single point with Bader charges (24 atoms, 96 k-points, spin-polarised): 9.5 min on 16 vCPUs (Intel Xeon)."]}}